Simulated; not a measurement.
{"formula": "V2O3", "space_group": "R-3c", "property": "the elastic constants, and the bulk, shear and Young's moduli", "method": {"name": "small strains, starting from the crystal as relaxed in r²SCAN+rVV10", "program": "our DFT code", "run_in": "r²SCAN+rVV10", "as_run": ["Our DFT code strained the relaxed crystal, in r²SCAN+rVV10."], "in_general": "The cell is strained slightly along each independent direction, its atoms are relaxed, and the elastic constants are read from the stresses, in the ground state's own method and magnetic order. The moduli are Hill's means for a dense polycrystal at 0 K. They say how a perfect crystal gives at first, and nothing of when it yields or breaks. Our DFT code, VASP or ABINIT gives the forces and stresses, and our own scripts fit the constants to them. Outside our DFT code they also relax the atoms, and they correct VASP's stress for its cutoff.", "caveats": ["The ground state's runs didn't search the filling of the open d or f shell, so a state of lower energy, perhaps with a gap, may have been missed."]}, "notes": ["Our DFT code strained the relaxed crystal, in r²SCAN+rVV10."], "values": {"bulk_modulus_in_GPa": 210, "shear_modulus_in_GPa": 92, "Young's_modulus_in_GPa": 242}, "structure": {"cell": {"a": 4.941, "c": 13.938}, "sites": [["V", "12c", 0, 0, 0.1542], ["O", "18e", 0.3133, 0, 0.25]], "relaxed_in": "r²SCAN+rVV10", "starting_structure": "a measured one from the Crystallography Open Database"}, "notes_on_the_results": {"notes": ["Elastic constants in GPa (atoms relaxed under strains of about 2%, x along a and y in the plane of a and b, averaged over magnetic domains): C₁₁ = 311, C₁₂ = 127, C₁₃ = 167, C₃₃ = 369, C₄₄ = 101, C₁₄ = −19.3.", "A polycrystal, by Hill's mean: bulk modulus 210 GPa, shear modulus 92.3 GPa, Young's modulus 242 GPa, Poisson's ratio 0.31."]}, "run_times": {"this_calculation": ["Our DFT code, r²SCAN+rVV10 relaxation in a fixed cell for the elastic constants, 9 runs (20 atoms, 770 k-points, spin-polarised): from 5.2 min (3 steps) to 26 min (8 steps) on 16 vCPUs, summing to 1.7 h."]}}